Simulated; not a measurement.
{"formula": "Zn2FeTa2O8", "space_group": "C2/c", "property": "orbital make-up of the electronic states", "method": {"name": "r²SCAN+U (U = 2.5 eV on Fe), with Löwdin's projections of the states", "program": "our DFT code", "known_error": "In our tests on eleven compounds of Cr to Ni, VASP's U, which acts on other orbitals than our DFT code's, gave the d states 1 to 9 points more of the valence edge, in one made the lowest empty state another band's, and moved the d states' centre up by up to 0.4 eV and the anion's p down by up to 0.6 in the five where those were compared, while another choice of orbitals often changes a share by 10 to 60% of itself."}, "notes": ["Our DFT code projects the states on free atoms' orbitals, made orthogonal by Löwdin's method, and our own script averages over energy, so counts and shares are approximate.", "A shell's centre is the mean energy of the middle 80% of its filled states, over all its element's atoms, and its marks are the means around their 10% and 90% points. Its count includes its share of the bonds, so a formally empty shell has one too.", "What a shell has below the lowest energy that is counted, as in the 2s bands of N, O and F, is left out, so its count can be short.", "In our tests against measurement (in arXiv:1505.05245 and arXiv:2007.11150), r²SCAN put the d states of Zn and Cd 1.6 to 3.2 eV too high.", "Energies are from the valence-band top, and states are counted down to −12 eV, or −17 for Zn 3d. A shell may have gaps between its marks, so its centre is a mean and needn't be a level. Weight in a distant band can pull a mark far out, and the centre too.", "The U lowers the filled states of the shell that it acts on and raises the empty ones, so these figures depend on its size.", "The shares of the highest filled and the lowest empty state are means over any states that are degenerate with them. Those within 0.3 eV can differ, since a flatter band nearby can outweigh that state.", "The rest of the states lies in shells that aren't named, such as most elements' outer s, or in no orbital, as between the atoms. Most metals' empty p shells aren't projected on, so their neighbours' counts and shares take in part of that weight.", "These states are calculated without spin–orbit coupling, which would split Ta 5d.", "The remaining notes are on the crystal's structure and ground state.", "In our tests on oxides, the gap in r²SCAN with a U missed measured ones by 0.5 eV on average, and was about as often too wide as too narrow.", "r²SCAN+U can choose the wrong magnetic order, or give one to a crystal that really has none."], "caution": "The crystal's structure or ground state is in some doubt; see the notes after the results.", "structure": {"cell": {"a": 19.196, "b": 5.923, "c": 5.203, "beta": 89.15}, "sites": [["Zn", "8f", 0.2204, 0.1527, 0.263], ["Fe", "4e", 0, 0.1481, 0.25], ["Ta", "8f", 0.1162, 0.3406, 0.7666], ["O", "8f", 0.0596, 0.1276, 0.9194], ["O", "8f", 0.0715, 0.3886, 0.4345], ["O", "8f", 0.1808, 0.3979, 0.0629], ["O", "8f", 0.1932, 0.1456, 0.6347]], "relaxed_in": "r²SCAN+U (U = 2.5 eV on Fe)", "starting_structure": "a calculated one from the Materials Project"}, "values": {"filled_shells": {"Zn 3d": {"electrons_per_atom": 9.9, "centre_eV": -6.03, "lower_mark_eV": -7.2, "upper_mark_eV": -3.8}, "Fe 3d": {"electrons_per_atom": 6.1, "centre_eV": -3.3, "lower_mark_eV": -6.1, "upper_mark_eV": -0.3}, "Ta 5d": {"electrons_per_atom": 2.3, "centre_eV": -5.46, "lower_mark_eV": -7.2, "upper_mark_eV": -3.0}, "O 2p": {"electrons_per_atom": 5.1, "centre_eV": -4.3, "lower_mark_eV": -7.0, "upper_mark_eV": -2.3}}, "shares_within_0.3_eV_of_the_valence_band_top_percent": {"Fe 3d": 90, "O 2p": 7, "Ta 5d": 2, "the rest": 1}, "shares_within_0.3_eV_of_the_conduction_band_bottom_percent": {"Ta 5d": 66, "O 2p": 12, "Fe 3d": 9, "the rest": 13}, "shares_of_the_highest_filled_state_percent": {"Fe 3d": 90, "O 2p": 7, "Ta 5d": 2, "the rest": 1}, "shares_of_the_lowest_empty_state_percent": {"Ta 5d": 60, "Fe 3d": 13, "O 2p": 12, "the rest": 14}}, "ground_state": {"method": "r²SCAN+U", "program": "our DFT code", "energy_above_hull_meV_per_atom": 13, "magnetic_order": "antiferromagnetic"}, "notes_on_the_results": {"notes": ["The remaining notes are on the crystal's structure and ground state.", "The electrons with a U may settle in several states, and this is the lowest that a search found in this cell."]}, "run_times": {"this_property": ["Our DFT code, r²SCAN+U single point with density of states (26 atoms, 5×5×5 k-mesh, 1,100-point k-mesh for the density of states, spin-polarised): 10 min on 16 vCPUs (AMD EPYC)."]}}